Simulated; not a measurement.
{"formula": "Ba3SrRhO6", "space_group": "R-3c", "property": "relaxed structure and formation energy", "method": {"name": "r²SCAN", "program": "dft", "known_error": "On oxides and halides in our tests, it missed measured formation enthalpies by 0.07 eV per atom and volumes by 1% on average. Its competing phases and elements may have used one too. Put on one zero, their energies agreed within 0.13 meV per atom in nine of ten, but about one magnetic run in fifty ended in another state."}, "notes": ["A learned potential took the relaxation's first steps, and DFT finished it. No distortion of lower symmetry was looked for, except any that an order of spins or orbitals brings, so the crystal may be unstable against one.", "The hull is built from a list of measured and predicted phases of these elements, in the same method. Most of those were relaxed by a learned potential and then loosely by DFT, which in a few left the potential's cell as it was.", "In our tests the cohesive energies of 22 transition metals missed by 0.4 eV per atom on average, and a compound carries its elements' errors in proportion.", "The formation energy is relative to bcc Ba, fcc Sr (ferromagnetic in r²SCAN, unlike the real metal; the moments lower that metal by about 8 meV per Sr atom), fcc Rh and O₂ molecules.", "Our list of phases has no other structure of this formula, so none was compared.", "The calculation leaves out spin–orbit coupling, which is strong on Rh, and can change or remove the moments, and with them the order and any gap.", "r²SCAN can choose the wrong magnetic order, or give one to a crystal that really has none."], "caution": "Some of these results are doubtful; see the notes after them.", "structure": {"cell": {"a": 10.25, "c": 12.113}, "sites": [["Ba", "18e", 0.3651, 0, 0.25], ["Sr", "6a", 0, 0, 0.25], ["Rh", "6b", 0, 0, 0], ["O", "36f", 0.02, 0.172, 0.4002]], "relaxed_in": "r²SCAN", "before_relaxation": {"source": "a guess, made by putting other elements into another crystal's structure, and relaxing or resizing it with learned potentials", "space_group": "R-3c", "cell": {"a": 10.213, "c": 12.078}, "sites": [["Ba", "18e", 0.3658, 0, 0.25], ["Sr", "6a", 0, 0, 0.25], ["Rh", "6b", 0, 0, 0], ["O", "36f", 0.0208, 0.1727, 0.3995]]}}, "values": {"formation_energy_eV_per_atom": -2.458, "energy_above_hull_meV_per_atom": 0, "cohesive_energy_eV_per_atom": 5.22, "band_gap_eV": 0.09, "gap_is_direct": true, "least_direct_gap_eV": 0.09, "density_g_per_cm3": 6.31, "volume_Å3_per_atom": 16.7, "magnetic_order": "ferromagnetic", "kind_of_order_is_decided_in_this_method": false, "net_moment_μB_per_formula_unit": 1.0, "dimensions_of_bonding": 3, "is_polar": false, "nearest_neighbours_Å": {"Rh–O": 2.06, "Sr–O": 2.47, "Ba–O": 2.73}, "neighbours": {"Ba": "8 O at 2.73 to 2.87 Å", "Sr": "6 O at 2.47 Å [distorted SrO₆ trigonal prism]", "Rh": "6 O at 2.06 Å [RhO₆ octahedron]", "O": "1 Rh at 2.06 Å, 1 Sr at 2.47 Å and 4 Ba at 2.73 to 2.87 Å"}, "shortest_distances_of_other_pairs_Å": {"Sr–Rh": 3.03, "Ba–Rh": 3.42, "Ba–Sr": 3.74, "Ba–Ba": 3.84}, "lowest_mixture_of_other_formulas": [{"formula": "Ba5Rh2O9", "space_group": "P321", "share_of_atoms": 0.485, "formation_energy_eV_per_atom": -2.247, "structure_is_by_analogy": true}, {"formula": "Ba4RhO6", "space_group": "R-3c", "share_of_atoms": 0.333, "formation_energy_eV_per_atom": -2.388, "structure_is_by_analogy": true}, {"formula": "SrO", "space_group": "Fm-3m", "share_of_atoms": 0.182, "formation_energy_eV_per_atom": -2.976, "structure_is_from": "the Materials Project"}], "energy_above_that_mixture_meV_per_atom": -32}, "notes_on_the_results": {"notes": ["Another state ties with parallel spins, which are shown by convention.", "Through its 8 O, Ba shares faces with 4 Ba and 2 Rh, edges with 4 Ba and 3 Sr, and corners with 4 Ba, 2 Sr and 2 Rh. Through its 6 O, Sr shares faces with 2 Rh, edges with 9 Ba, and corners with 6 Ba. Through its 6 O, Rh shares faces with 6 Ba and 2 Sr, and corners with 6 Ba.", "The relaxed crystal is itself among the listed phases, one built by analogy with a form of NaBa₃RhO₆.", "The magnetic order is undecided, since the lowest states are too close to rank with confidence.", "A distortion to a lower symmetry strains the crystal by up to 0.6% and shifts atoms by up to 0.04 Å, which is averaged out in the structure that is given. Before that averaging, Rh has 6 O (4 at 2.04 and 2 at 2.11 Å).", "The band gap is direct, at Γ. Both edges of the gap belong to the minority spin.", "Without a U, the gap in r²SCAN of a compound with moments on an open d shell can be several times too narrow."]}, "run_times": {"relaxation_and_ground_state": ["The learned potential PET-MAD, first guess at the structure, which DFT may not use (22 atoms): 16 s on 4 vCPUs (AMD EPYC).", "r²SCAN single point, 3 runs (22 atoms): from 12 s (108 k-points, light settings) to 23 s (32 k-points, spin-polarised) on 4 vCPUs (AMD EPYC), summing to 53 s.", "r²SCAN single point, 22 runs (spin-polarised): from 10 s (22 atoms, 108 k-points, light settings) to 69 s (44 atoms, 64 k-points) on 16 vCPUs (AMD EPYC), summing to 11 min.", "r²SCAN relaxation, 6 runs (spin-polarised): from 21 s (22 atoms, 108 k-points, 5 steps) to 3.5 min (44 atoms, 72 k-points, 10 steps) on 16 vCPUs (AMD EPYC), summing to 9.2 min.", "r²SCAN single point (22 atoms, 108 k-points, spin-polarised, light settings): 20 s on 16 vCPUs (AMD EPYC).", "r²SCAN single point with band energies, 2 runs (22 atoms, 250 k-points, spin-polarised): 40 s (bands at 5 k-points) and 78 s (bands at 187 k-points) on 16 vCPUs (AMD EPYC).", "Together these used 6.0 vCPU-hours."]}}